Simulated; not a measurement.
{"material": "amorphous Hf₅₆La₃₀Si₁₄ oxide", "family": "amorphous high-κ oxides", "design": {"base": "Hf", "second": "La", "second_percent": 30, "third": "Si", "third_percent": 14, "fourth": null, "fourth_percent": 0, "nitrogen": 0}, "nominal_atomic_percent": {"Hf": 19.65, "La": 10.53, "O": 64.91, "Si": 4.91}, "method": "One cell of this glass, which learned potentials quenched from the melt and DFT then relaxed. One cell's values scatter about the glass's. Springs kept the hot anions from pairing. So fast a quench leaves more disorder than a real glass has, and the composition may really crystallise or unmix. VASP then calculated the cells in r²SCAN+rVV10 at one k-point, without spin. A cell counts as relaxed if no force is over 0.15 eV/Å. A learned potential proposes how the ions follow a strain or a field, and directions in which it slides are pinned. That can leave one cell's modulus a fifth too high. The moduli are Voigt's averages, an upper bound. Neighbours are counted within 1.32 times the cation's usual distance to its three nearest anions, and their means are over the cations. The mean bond length averages each kind of bond's median. The formation energy is from the elements' crystals and molecules, whose runs had their own cutoff and k-meshes, with no correction. The electrons' responses are plain r²SCAN's. The spectrum is of independent electrons on a finer mesh, with the empty bands raised by HSE06's shift. Tauc's line is fitted where α is 30,000 to 200,000 per cm, and no gap is given where it ends well below the cells' lowest transitions. The index is at 633 nm, from ε∞ in a finite field, with that spectrum's dispersion.", "check_against_measurements": {"summary": "Against measurements on dense films and bulk glasses of oxides and oxynitrides, this method's mean error, and its root-mean-square error in a change, were: density 1% low and 5% (45 cases); Young's modulus 18% low and 21% (29 cases); index 1% high and 3% (34 cases); dielectric constant κ 3% low and 37% (76 cases); Tauc gap 13% low and 23% (31 cases, and 1 with no value). Over amorphous materials of all sorts, they were 1% high and 2% for 50 bond lengths, and 1% high and 13% for 53 coordination numbers. No formation energy or thermal conductivity was compared.", "properties": {"density": {"bar": "met", "least_change_taken_as_resolved": "12%"}, "Young's modulus": {"bar": "missed, with an error in a change of 21% (23% among films), against a bar of 11% and 64% for predicting no change", "least_change_taken_as_resolved": "26%"}, "refractive index": {"bar": "missed, with an error in a change of 4.1% among films, against a bar of 3.5% and 19% for predicting no change", "least_change_taken_as_resolved": "7%"}, "dielectric constant κ": {"bar": "missed, with an error in a change of 37% (45% among films), against a bar of 15% and 90% for predicting no change", "least_change_taken_as_resolved": "57%"}, "Tauc gap": {"bar": "missed, with an error in a change of 23%, against a bar of 9% and 39% for predicting no change", "least_change_taken_as_resolved": "26%"}, "mean bond length": {"bar": "missed, with an error in a change of 2.7% among films, against a bar of 2% and 22% for predicting no change", "least_change_taken_as_resolved": "4%"}, "mean coordination number": {"bar": "missed, with an error in a change of 13% (15% among films), against a bar of 10% and 69% for predicting no change", "least_change_taken_as_resolved": "17%"}}}, "known_limit": "In the comparison with measurements, five of nine films with much La or Zr had a calculated κ of 1.6 to 1.8 times the measured one, though two of LaLuO₃ had a third too little. So a rise in κ that comes from adding either may not be real.", "atoms_in_the_cell": {"Hf": 19, "La": 10, "O": 63, "Si": 5}, "density_g_per_cm3": 7.273, "youngs_modulus_gpa": 104.389, "mean_coordination": 6.147, "mean_bond_length_angstrom": 2.188, "formation_energy_ev_per_atom": -3.651, "bulk_modulus_gpa": 98.371, "shear_modulus_gpa": 39.447, "failures": [], "structure_from_the_learned_potential": {"cubic_cell_side_angstrom": 11.092, "positions_angstrom": {"Hf": [[3.258, 5.265, 3.575], [6.097, 7.256, 9.122], [4.077, 6.945, 0.731], [0.603, 9.263, 0.39], [4.512, 1.745, 3.809], [2.025, 3.873, 6.368], [3.704, 6.995, 6.455], [5.558, 3.77, 5.883], [1.482, 9.405, 7.352], [6.207, 1.932, 0.292], [8.397, 5.037, 4.907], [0.2, 6.553, 5.343], [2.043, 0.886, 5.353], [6.155, 6.873, 3.412], [6.411, 10.364, 8.864], [2.958, 2.414, 1.259], [6.89, 4.96, 1.064], [11.031, 3.287, 3.667], [4.309, 4.573, 9.408]], "La": [[10.449, 9.973, 3.625], [7.66, 9.382, 1.174], [7.981, 1.747, 3.29], [10.449, 2.072, 0.374], [1.051, 6.0, 9.238], [7.975, 3.096, 8.488], [3.833, 1.493, 8.465], [9.03, 8.321, 7.434], [10.379, 6.39, 1.884], [2.624, 8.767, 3.465]], "O": [[4.283, 7.998, 9.912], [7.566, 3.874, 6.417], [0.176, 7.792, 3.668], [2.684, 4.148, 1.963], [9.787, 1.583, 9.096], [5.157, 5.576, 2.088], [8.41, 10.486, 8.705], [5.352, 3.403, 7.934], [2.274, 0.239, 7.27], [8.715, 9.804, 5.595], [9.21, 3.196, 4.518], [6.798, 8.885, 10.21], [3.086, 8.968, 0.718], [0.719, 7.305, 0.234], [0.754, 2.371, 5.603], [7.092, 3.598, 10.583], [2.487, 1.657, 3.33], [7.829, 5.614, 2.806], [7.726, 8.094, 3.813], [10.419, 10.665, 10.59], [7.643, 0.71, 0.889], [10.373, 1.426, 2.879], [10.322, 5.301, 4.002], [10.002, 7.161, 9.325], [3.715, 9.083, 6.376], [1.952, 9.536, 9.579], [6.374, 5.457, 4.962], [4.799, 6.126, 8.029], [7.806, 10.539, 3.326], [2.2, 6.924, 5.071], [4.765, 1.403, 1.822], [3.716, 4.979, 5.909], [6.381, 1.237, 9.439], [5.669, 8.041, 1.752], [6.795, 3.149, 1.9], [1.529, 1.787, 0.132], [10.758, 3.902, 1.774], [5.32, 11.078, 7.186], [4.505, 7.193, 4.446], [3.033, 5.66, 10.515], [1.262, 10.147, 5.157], [3.971, 11.027, 4.766], [10.838, 10.243, 8.034], [9.23, 6.429, 6.017], [7.732, 6.093, 8.767], [9.893, 8.848, 1.46], [1.126, 10.023, 2.124], [0.071, 8.183, 6.534], [9.802, 4.548, 9.635], [2.278, 7.51, 7.79], [4.429, 10.58, 9.857], [6.166, 1.99, 4.936], [5.616, 5.835, 10.667], [4.279, 2.868, 10.698], [8.446, 6.135, 0.232], [1.59, 4.449, 4.383], [6.02, 9.594, 5.073], [2.657, 3.864, 8.382], [0.695, 5.236, 6.909], [4.547, 3.699, 3.925], [3.51, 2.29, 6.001], [6.434, 8.615, 7.686], [2.808, 6.802, 2.285]], "Si": [[4.803, 10.203, 5.934], [9.908, 11.063, 9.081], [7.54, 9.521, 4.563], [3.44, 9.348, 10.257], [9.016, 5.958, 9.783]]}}, "structure_relaxed_by_dft": {"cubic_cell_side_angstrom": 11.062, "positions_angstrom": {"Hf": [[3.257, 5.261, 3.589], [6.067, 7.248, 9.088], [4.056, 6.912, 0.729], [0.553, 9.186, 0.368], [4.508, 1.758, 3.79], [2.016, 3.846, 6.363], [3.71, 6.975, 6.435], [5.541, 3.766, 5.884], [1.485, 9.376, 7.32], [6.212, 1.943, 0.294], [8.376, 5.028, 4.905], [0.204, 6.533, 5.335], [2.041, 0.884, 5.326], [6.151, 6.875, 3.411], [6.375, 10.352, 8.804], [2.953, 2.401, 1.251], [6.877, 4.967, 1.077], [11.011, 3.242, 3.693], [4.314, 4.556, 9.386]], "La": [[10.41, 9.928, 3.614], [7.65, 9.373, 1.135], [7.958, 1.749, 3.287], [10.392, 1.986, 0.419], [1.053, 5.961, 9.215], [8.002, 3.118, 8.479], [3.806, 1.496, 8.455], [9.003, 8.326, 7.386], [10.351, 6.334, 1.902], [2.618, 8.746, 3.443]], "O": [[4.25, 7.954, 9.871], [7.544, 3.888, 6.421], [0.19, 7.749, 3.648], [2.682, 4.135, 1.962], [9.791, 1.592, 9.071], [5.145, 5.573, 2.099], [8.375, 10.479, 8.642], [5.347, 3.388, 7.928], [2.278, 0.235, 7.241], [8.667, 9.852, 5.559], [9.182, 3.17, 4.534], [6.742, 8.886, 10.161], [3.105, 8.925, 0.734], [0.737, 7.23, 0.269], [0.734, 2.348, 5.62], [7.135, 3.597, 10.578], [2.478, 1.661, 3.32], [7.826, 5.607, 2.813], [7.749, 8.074, 3.81], [10.345, 10.596, 10.544], [7.714, 0.769, 0.885], [10.362, 1.36, 2.926], [10.315, 5.25, 4.025], [9.993, 7.248, 9.324], [3.669, 9.065, 6.35], [1.913, 9.473, 9.571], [6.35, 5.45, 4.949], [4.796, 6.092, 7.996], [7.676, 10.523, 3.28], [2.208, 6.872, 5.043], [4.769, 1.38, 1.809], [3.7, 4.962, 5.904], [6.36, 1.235, 9.422], [5.691, 8.008, 1.733], [6.743, 3.163, 1.921], [1.526, 1.779, 0.118], [10.66, 3.832, 1.797], [5.294, 0.001, 7.144], [4.496, 7.181, 4.438], [3.029, 5.631, 10.494], [1.257, 10.12, 5.113], [3.963, 11.0, 4.731], [10.809, 10.235, 7.982], [9.205, 6.432, 5.999], [7.736, 6.135, 8.739], [9.849, 8.784, 1.452], [1.1, 9.988, 2.073], [0.074, 8.18, 6.489], [9.818, 4.62, 9.601], [2.273, 7.477, 7.757], [4.39, 10.542, 9.802], [6.156, 1.984, 4.93], [5.612, 5.812, 10.629], [4.294, 2.862, 10.676], [8.427, 6.164, 0.24], [1.601, 4.399, 4.377], [5.976, 9.505, 5.06], [2.651, 3.837, 8.369], [0.689, 5.218, 6.895], [4.548, 3.702, 3.931], [3.503, 2.292, 5.97], [6.386, 8.588, 7.636], [2.801, 6.776, 2.289]], "Si": [[4.773, 10.17, 5.905], [9.874, 11.036, 9.031], [7.494, 9.51, 4.533], [3.415, 9.307, 10.234], [9.013, 6.024, 9.764]]}}, "run_times": ["melt and quench on the learned potential PET-MAD-S 1.6 (with VASP's single points, to correct its pressure), 6 runs (97 to 102 atoms): 4,746 to 8,978 s each on 4 vCPUs (Intel Xeon).", "r²SCAN+rVV10 relaxation in VASP, 6 runs (97 to 102 atoms): 597 to 1,633 s each on 16 vCPUs (AMD EPYC, Intel Xeon).", "r²SCAN response to a field in VASP, 4 runs (97 to 102 atoms): 1,773 to 4,221 s each on 16 vCPUs (AMD EPYC, Intel Xeon).", "r²SCAN+rVV10 force constants in VASP, 4 runs (97 to 102 atoms): 975 to 2,017 s each on 16 vCPUs (AMD EPYC).", "r²SCAN+rVV10 elastic constants in VASP, 6 runs (97 to 102 atoms): 1,821 to 9,295 s each on 16 vCPUs (AMD EPYC, Intel Xeon).", "HSE06 levels in VASP, 4 runs (97 to 102 atoms): 374 to 515 s each on 16 vCPUs (AMD EPYC, Intel Xeon).", "r²SCAN optical spectrum in VASP, 4 runs (97 to 102 atoms): 1,276 to 1,718 s each on 16 vCPUs (AMD EPYC)."]}